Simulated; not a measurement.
{"formula": "YbCd4O(BO3)3", "space_group": "Cm", "property": "band gap", "method": {"name": "HSE06, without phonons or spin–orbit coupling", "program": "dft", "known_error": "We have no test on such magnets, and in our tests on 44 magnetic insulators of 3d metals HSE06 missed the measured gap by 0.7 eV on average."}, "notes": ["The least direct gap is taken within one spin.", "Spin–orbit coupling, which is left out, splits a partly filled f shell, and may change this gap markedly.", "Coordinates of k are in the reciprocal axes of the conventional cell.", "The remaining notes are on the crystal's structure and ground state.", "r²SCAN binds trivalent Yb too weakly, by about 0.6 eV for each Yb atom beyond its usual error, and divalent YbCl₂ by 0.4, in our tests against measurement. It also puts Yb's filled 4f levels too high, which narrows the gap of a compound of divalent Yb or closes it.", "r²SCAN can choose the wrong magnetic order, or give one to a crystal that really has none."], "caution": "The crystal's structure or ground state is in some doubt; see the notes after the results.", "structure": {"cell": {"a": 7.906, "b": 15.739, "c": 3.457, "beta": 99.87}, "sites": [["Yb", "2a", 0.0018, 0, -0.0031], ["Cd", "4b", 0.14, 0.3886, 0.3328], ["Cd", "4b", 0.2597, 0.1842, 0.6303], ["B", "2a", 0.3664, 0, 0.7036], ["B", "4b", 0.4497, 0.3046, 0.083], ["O", "2a", 0.1915, 0, 0.5821], ["O", "2a", 0.8273, 0, 0.4238], ["O", "4b", 0.0851, 0.14, 0.0646], ["O", "4b", 0.2875, 0.3236, 0.8879], ["O", "4b", 0.4531, 0.0761, 0.7637], ["O", "4b", 0.4759, 0.2328, 0.3088]], "relaxed_in": "r²SCAN", "starting_structure": "a measured one from the Crystallography Open Database"}, "values": {"band_gap_eV": 3.74, "gap_type": "between opposite spins", "valence_top_at": "zone-boundary point k = (0, 1, 0)", "conduction_bottom_at": "Γ", "least_direct_gap_eV": 3.88, "least_direct_gap_at": "Γ", "band_gap_with_spin_orbit_eV": null}, "ground_state": {"method": "r²SCAN", "program": "dft", "energy_above_hull_meV_per_atom": 5, "band_gap_eV": 0.84, "band_gap_with_spin_orbit_eV": 0.74, "magnetic_order": "ferromagnetic", "kind_of_order_is_decided_in_this_method": false}, "notes_on_the_results": {"notes": ["The valence top is in the minority spin, and the conduction bottom in the other.", "HSE06 with spin–orbit coupling isn't set up here for magnets. The change that the coupling makes in r²SCAN would leave a gap of 3.64 eV, but what it does to this partly filled shell there needn't hold in HSE06.", "The remaining notes are on the crystal's structure and ground state.", "The magnetic order is undecided, since the lowest states are too close to rank with confidence."]}, "run_times": {"this_property": ["HSE06 single point with band energies (18 atoms, 45 k-points, bands at 8 k-points, spin-polarised): 10 min on 16 vCPUs (AMD EPYC)."]}}